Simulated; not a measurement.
{"formula": "V5Sb(PO4)6", "space_group": "P1", "property": "magnetic ground state among collinear orders", "method": {"name": "r²SCAN+U (U = 1 eV on V)", "program": "dft", "known_error": "On oxides and halides with a U in our tests, it told rightly whether a magnet has a net moment or is an antiferromagnet in 158 of 184, missed measured ordered moments by 0.3 μB on average, and gave an order to 10 of 11 that really have none. Its competing phases and elements may have used any of our builds. Put on one zero, their energies agreed within 0.13 meV per atom in nine of ten, but about one magnetic run in fifty ended in another state."}, "notes": ["The moments are spins alone, and a site's is that within a sphere whose radius is about 0.4 of its atom's shortest bond.", "A label such as V1 counts that element's sites, in the structure's order.", "The values with spin–orbit coupling rest on a further run, with no atom moved and the spins started along c. All the others leave it out.", "In our tests on oxides, the gap in r²SCAN with a U missed measured ones by 0.5 eV on average, and was about as often too wide as too narrow.", "With a U, an order of the d orbitals can distort a crystal far more than it really does."], "caution": "Some of these results are doubtful; see the notes after them.", "values": {"magnetic_order": "ferrimagnetic", "kind_of_order_is_decided_in_this_method": false, "net_moment_μB_per_formula_unit": 2.0, "magnetisation_T": 0.054, "site_moments_μB": {"V1": 1.57, "V2": -1.52, "V3": 1.35, "V4": 1.79, "V5": -1.52, "O7": -0.03}, "with_spin_orbit": {"sizes_of_spin_moments_μB": {"V": {"from": 1.35, "to": 1.79}}, "net_spin_moment_μB_per_formula_unit": 2.0}, "without_it_on_the_same_k_points": {"sizes_of_spin_moments_μB": {"V": {"from": 1.35, "to": 1.79}}, "net_spin_moment_μB_per_formula_unit": 2.0}, "list_of_orders": [{"order": "spins opposed in all of the V1–V2 pairs at 2.90 Å, all of the V2–V4 pairs at 5.00 Å, half of the V1–V5 pairs at 5.01 Å and all of the V3–V5 pairs at 5.02 Å", "energy_meV_per_magnetic_atom": -3.0}, {"order": "spins opposed in all of the V1–V2 pairs at 2.90 Å, all of the V2–V4 pairs at 5.00 Å, half of the V1–V5 pairs at 5.01 Å and none of the V3–V5 pairs at 5.02 Å", "energy_meV_per_magnetic_atom": -2.9}, {"order": "spins opposed in all of the V1–V2 pairs at 2.90 Å, none of the V2–V4 pairs at 5.00 Å, half of the V1–V5 pairs at 5.01 Å and all of the V3–V5 pairs at 5.02 Å", "energy_meV_per_magnetic_atom": -2.8}, {"order": "the ground state's order (spins opposed in all of the V1–V2 pairs at 2.90 Å, all of the V2–V4 pairs at 5.00 Å, all of the V1–V5 pairs at 5.01 Å and all of the V3–V5 pairs at 5.02 Å)", "energy_meV_per_magnetic_atom": -2.4}, {"order": "parallel spins", "energy_meV_per_magnetic_atom": 0}]}, "structure": {"cell": {"a": 8.236, "b": 8.332, "c": 8.354, "alpha": 62.74, "beta": 63.36, "gamma": 63.35}, "sites": [["V", "1a", 0, 0, 0], ["V", "1a", 0.1472, 0.1418, 0.1427], ["V", "1a", 0.3536, 0.3555, 0.3591], ["V", "1a", 0.5052, 0.5048, 0.5008], ["V", "1a", 0.6532, 0.6502, 0.6493], ["Sb", "1a", 0.8454, 0.8423, 0.8432], ["P", "1a", 0.0745, 0.4448, 0.7541], ["P", "1a", 0.2556, 0.9506, 0.5482], ["P", "1a", 0.4434, 0.753, 0.0707], ["P", "1a", 0.5487, 0.2572, 0.9524], ["P", "1a", 0.7553, 0.0719, 0.4423], ["P", "1a", 0.9503, 0.5459, 0.254], ["O", "1a", 0.0689, 0.2448, 0.9032], ["O", "1a", 0.0818, 0.5739, 0.8296], ["O", "1a", 0.0956, 0.9386, 0.7464], ["O", "1a", 0.1064, 0.5014, 0.3303], ["O", "1a", 0.1946, 0.9825, 0.387], ["O", "1a", 0.2397, 0.9006, 0.0669], ["O", "1a", 0.2703, 0.4181, 0.5956], ["O", "1a", 0.3245, 0.1092, 0.509], ["O", "1a", 0.3912, 0.1909, 0.9798], ["O", "1a", 0.4122, 0.7539, 0.5732], ["O", "1a", 0.414, 0.5933, 0.2654], ["O", "1a", 0.5044, 0.3246, 0.1101], ["O", "1a", 0.5243, 0.6876, 0.9021], ["O", "1a", 0.5682, 0.8332, 0.082], ["O", "1a", 0.5756, 0.4124, 0.7538], ["O", "1a", 0.5951, 0.2654, 0.4163], ["O", "1a", 0.6876, 0.9018, 0.5183], ["O", "1a", 0.7509, 0.0976, 0.9414], ["O", "1a", 0.7508, 0.572, 0.4081], ["O", "1a", 0.8349, 0.0759, 0.5714], ["O", "1a", 0.9045, 0.0703, 0.2433], ["O", "1a", 0.9051, 0.5222, 0.6838], ["O", "1a", 0.9434, 0.7465, 0.0952], ["O", "1a", 0.981, 0.3901, 0.1898]], "relaxed_in": "r²SCAN+U (U = 1 eV on V)", "starting_structure": "a calculated one from the Materials Project"}, "ground_state": {"method": "r²SCAN+U", "program": "dft", "energy_above_hull_meV_per_atom": 92}, "notes_on_the_results": {"notes": ["By their coarse meshes of k-points, the list's energies can be several meV off.", "The crystal's relaxation began in space group R3 with 36 atoms in the primitive cell, and didn't keep that symmetry.", "The magnetic order is undecided, since the lowest states are too close to rank with confidence. One of them has opposed spins and no net moment, and the values are for another. Spins are opposed in all of the V1–V2 pairs at 2.86 Å and in all of the V4–V5 pairs at 2.92 Å.", "No state is clearly lower than this one, of those found from 43 collinear starts. The list's distances and energies, per V, are from rougher runs with fewer k-points, on the structure relaxed from parallel spins. With the two compared states relaxed and with the full k-points, this state lies 5.6 meV per V below parallel spins. The list leaves out further states, from −2.7 up.", "The electrons with a U may settle in several states, and this is the lowest that a search found in this cell. The orbitals with a U have less symmetry than the starting structure, and the atoms were free to follow. A run that starts from free atoms' orbitals, with high parallel spins, ends instead in a metal. That lies 19 meV per atom above the lowest state that a search of the orbitals finds, with both on a starting guess that a learned potential had relaxed and DFT hadn't."]}}